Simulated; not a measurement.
{"formula": "K2PaUSe4", "space_group": "P2/m", "property": "band gap", "method": {"name": "HSE06, without phonons or spin–orbit coupling", "program": "dft", "known_error": "In our tests HSE06 left no gap in two magnets that are measured to have one of about 1 eV or more."}, "notes": ["The calculation keeps the crystal's symmetry, so it could miss a gap that needs orbitals or charges to order, or atoms to pair.", "The remaining notes are on the crystal's structure and ground state.", "Few compounds of Pa have been made, so a missing competing phase is likelier than usual.", "A partly filled 5f shell has several states in r²SCAN, and a calculation can end in one that is up to 0.1 eV per atom above the lowest, with another gap and another ranking of the magnetic orders.", "The ground state's moments on protactinium and uranium are the spins alone, without the orbital moments that spin–orbit coupling brings. The real moments on protactinium and uranium, and their order, may be quite different, or they may vanish.", "r²SCAN puts the filled 5f levels of protactinium and uranium too high and the empty ones too low, which can close a gap.", "r²SCAN+rVV10 can give a metal moments that are too large, or that the real one lacks, and can choose the wrong order."], "caution": "Some of these results are doubtful; see the notes after them.", "values": {"band_gap_eV": 0.0}, "structure": {"cell": {"a": 7.284, "b": 4.159, "c": 8.077, "beta": 107.07}, "sites": [["K", "1a", 0, 0, 0], ["K", "1e", 0.5, 0.5, 0], ["Pa", "1f", 0, 0.5, 0.5], ["U", "1g", 0.5, 0, 0.5], ["Se", "2m", 0.237, 0, 0.7161], ["Se", "2n", 0.2572, 0.5, 0.2838]], "relaxed_in": "r²SCAN+rVV10", "starting_structure": "a calculated one from the Alexandria database"}, "ground_state": {"method": "r²SCAN+rVV10", "program": "dft", "energy_above_hull_meV_per_atom": 14, "band_gap_eV": 0.0, "band_gap_with_spin_orbit_eV": 0.0, "magnetic_order": "antiferromagnetic", "kind_of_order_is_decided_in_this_method": false}, "notes_on_the_results": {"notes": ["HSE06's state is the lower of two that were found with the d or f orbitals filled differently, by 18 meV per atom.", "The remaining notes are on the crystal's structure and ground state.", "The magnetic order is undecided, since the lowest states are too close to rank with confidence."]}, "run_times": {"this_property": ["HSE06 single point with band energies, 3 runs (16 atoms, 40 k-points, bands at 7 k-points, spin-polarised): 29 to 55 min each on 32 vCPUs (Intel Xeon), summing to 2.2 h.", "PBEsol+U single point, 3 runs (16 atoms, 6 k-points, spin-polarised): 34 s to 1.8 min each on 4 vCPUs (Intel Xeon), summing to 3.0 min.", "PBEsol+U search for the lowest filling of the orbitals (16 atoms, 6 k-points, spin-polarised, light settings): 12 min on 4 vCPUs (Intel Xeon).", "HSE06 single point with band energies, with its SCF unconverged, 2 runs (16 atoms, 40 k-points, bands at 7 k-points, spin-polarised): 3.6 to 14 min each on 32 vCPUs.", "Together these used 80 vCPU-hours."]}}